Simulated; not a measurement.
{"formula": "Y2Fe2B2CN", "space_group": "P4mm", "property": "Bader charges", "method": {"name": "r²SCAN, with Bader's analysis of the density", "program": "our DFT code", "known_error": "In our tests on over 100 crystals, our DFT code's and VASP's mean charges of an element differed by 0.01 e in the median, and by about 0.3 e at most, in perchlorates, where our DFT code's match a calculation with all the electrons."}, "notes": ["A Bader charge is not an oxidation state: in a salt it's usually smaller, and in an alloy it also counts how the atoms share the space.", "Our own script averages the atoms' charges, and gives any maximum of the density on a bond between two like atoms of a non-metal or metalloid to those atoms.", "Electrons between the atoms, as in an electride, count as an atom's unless the density has a maximum there.", "The remaining notes are on the crystal's structure and ground state.", "r²SCAN can give a metal moments that are too large, or that the real one lacks, and can choose the wrong order."], "values": {"mean_charges_e": {"Y": 1.89, "Fe": 0.11, "B": 0.23, "C": -2.33, "N": -2.14}, "mean_basin_volumes_Å3": {"Y": 12.9, "Fe": 12.4, "B": 7.9, "C": 16.0, "N": 14.3}}, "structure": {"cell": {"a": 3.49, "c": 7.918}, "sites": [["Y", "1a", 0, 0, 0], ["Y", "1b", 0.5, 0.5, 0.324], ["Fe", "2c", 0.5, 0, 0.6678], ["B", "1a", 0, 0, 0.491], ["B", "1b", 0.5, 0.5, 0.8389], ["C", "1a", 0, 0, 0.305], ["N", "1b", 0.5, 0.5, 0.0204]], "relaxed_in": "r²SCAN", "starting_structure": "a calculated one from the Open Quantum Materials Database"}, "ground_state": {"method": "r²SCAN", "program": "our DFT code", "energy_above_hull_meV_per_atom": 60, "magnetic_order": "antiferromagnetic"}, "run_times": {"this_property": ["Our DFT code, r²SCAN single point with Bader charges (16 atoms, 484 k-points, spin-polarised): 17 s on 16 vCPUs (AMD EPYC)."]}}